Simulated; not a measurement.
{"formula": "Ti5WCo4", "space_group": "P4/mmm", "property": "magnetic ground state among collinear orders", "method": {"name": "r²SCAN", "program": "dft", "known_error": "On metals of V to Ni other than oxides and halides in our tests, it told rightly whether a magnet has a net moment or is an antiferromagnet in 82 of 96, made strong magnets' net moments 14% too large on average, and gave moments to 13 of 22 that have no magnetic order. Its competing phases and elements may have used any of our builds. Put on one zero, their energies agreed within 0.13 meV per atom in nine of ten, but about one magnetic run in fifty ended in another state."}, "notes": ["The moments are spins alone, and a site's is that within a sphere whose radius is about 0.4 of its atom's shortest bond.", "A label such as Ti1 counts that element's sites, in the structure's order.", "The values with spin–orbit coupling rest on a further run, with no atom moved and the spins started along c. All the others leave it out.", "The polarisation is averaged over about 0.1 eV.", "Moments that are too large can reverse the polarisation's sign, as they do in iron.", "r²SCAN puts the magnetic metals Cr, Fe and Co too low in energy beside many of their compounds, so one that has been made can seem unstable, most of all where that element is among its competing phases.", "In our tests r²SCAN made most magnetic metals' net moments too large, a few by over half. A weak moment can be several times too large, and even a large one may not be real."], "caution": "Some of these results are doubtful; see the notes after them.", "structure": {"cell": {"a": 3.023, "c": 15.213}, "sites": [["Ti", "1a", 0, 0, 0], ["Ti", "2g", 0, 0, 0.1952], ["Ti", "2g", 0, 0, 0.3921], ["W", "1d", 0.5, 0.5, 0.5], ["Co", "2h", 0.5, 0.5, 0.0973], ["Co", "2h", 0.5, 0.5, 0.2906]], "relaxed_in": "r²SCAN", "starting_structure": "a calculated one from the Alexandria database"}, "values": {"magnetic_order": "ferromagnetic", "kind_of_order_is_decided_in_this_method": false, "net_moment_μB_per_formula_unit": 3.03, "magnetisation_T": 0.25, "site_moments_μB": {"Ti1": -0.32, "Ti2": -0.34, "Ti3": -0.17, "Co1": 1.45, "Co2": 1.32}, "spin_polarisation_at_fermi_level_percent": 40, "with_spin_orbit": {"sizes_of_spin_moments_μB": {"Ti": {"from": 0.19, "to": 0.34}, "Co": {"from": 1.32, "to": 1.45}}, "net_spin_moment_μB_per_formula_unit": 2.9}, "without_it_on_the_same_k_points": {"sizes_of_spin_moments_μB": {"Ti": {"from": 0.2, "to": 0.35}, "Co": {"from": 1.31, "to": 1.45}}, "net_spin_moment_μB_per_formula_unit": 2.84}, "list_of_orders": [{"order": "parallel spins", "energy_meV_per_magnetic_atom": 0}, {"order": "spins opposed in none of the Co1–Co2 pairs at 2.94 Å, none of the Co1–Co1 pairs at 2.96 Å and all of the Co2–Co2 pairs at 6.37 Å", "energy_meV_per_magnetic_atom": 2.3}, {"order": "spins opposed in half of the Co1–Co2 pairs at 2.94 Å, none of the Co1–Co1 pairs at 2.96 Å and all of the Co2–Co2 pairs at 6.37 Å", "energy_meV_per_magnetic_atom": 22}, {"order": "spins opposed in all of the Co1–Co2 pairs at 2.94 Å, none of the Co1–Co1 pairs at 2.96 Å and none of the Co2–Co2 pairs at 6.37 Å", "energy_meV_per_magnetic_atom": 42}]}, "ground_state": {"method": "r²SCAN", "program": "dft", "energy_above_hull_meV_per_atom": 39}, "notes_on_the_results": {"notes": ["By their coarse meshes of k-points, the list's energies can be several meV off.", "The magnetic order is undecided, since the lowest states are too close to rank with confidence. One of them has opposed spins and no net moment, and the values are for another. The opposed moments on Ti are too small to count in the order's name, and over 0.5 μB they would make it ferrimagnetic.", "This is the lowest state found from 29 collinear starts. The list's distances and energies, per Co, are from rougher runs with fewer k-points, on the structure relaxed from parallel spins. With the two compared states relaxed and with the full k-points, the best other state lies 2.9 meV per Co higher. The list leaves out further states, from +27 up."]}}